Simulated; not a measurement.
{"formula": "Sr3InRhO6", "space_group": "R-3c", "property": "point defect", "of": {"defect": "Ce on Sr's site"}, "method": {"name": "r²SCAN supercell at one k-point, searched from several starting structures in PBEsol, corrected for its size, and set against HSE06's band edges", "program": "VASP 6.6.1, with our DFT code for the band edges and the permittivity, and pydefect 0.10.1 for the correction", "known_error": "Levels of a 4f shell weren't checked against measurement, but in r²SCAN Eu's lay 1.1 and 2.9 eV nearer the valence band, in two crystals, than an empirical model of spectra puts them; formation energies were 0.5 eV off for Schottky and Frenkel pairs, nearly all in halides, and a like calculation of neutral oxygen vacancies was 0.8 eV off."}, "notes": ["Charges from +2 to 0 were calculated, in a supercell of 66 atoms whose images lie 9.6 Å apart. There, at one mean-value k-point, away from Γ, VASP relaxed eleven defect structures with PBEsol, and then, with r²SCAN, the best at each charge that the defect held. A relaxation stops, often at its first step in the second functional, once it is predicted to gain under 4 meV more in the first or 8 meV in the second, and that gain is counted. One that runs out of steps may have up to 50 meV left. The size correction (after Kumagai and Oba) uses a static permittivity of 12.1 to 13.8 by axis.", "Where Ce has a partly filled d or f shell, its levels are less sure, since r²SCAN misplaces such a shell. Spin–orbit coupling is left out, though it is strong in the f shell of Ce. No run was made at a negative charge, since the search stops where PBEsol shows no level of the defect's own for more electrons, so such a state isn't ruled out.", "Each charge's spin was chosen at a k-point that splits degenerate levels, and in PBEsol unless another came close there, so a higher one may be the true one. Only the nearest neighbours are listed, so longer bonds may be left out. In such a compound of Rh, HSE06's gap may be too wide as well as too narrow, and the levels' depths err with it. The edges' error also passes into the formation energies of charged states, and of those with a shallow or localised carrier.", "The remaining notes are on the crystal's structure and ground state.", "The gap of an oxide of Zn, Cd, In or tetravalent Sn in r²SCAN is often half the real one."], "values": {"host_band_gap_eV": 3.32, "stable_charges": [2, 1, 0], "further_charges_may_be_stable": true, "transition_levels": [{"charges": "+2/+1", "above_valence_band_eV": 1.32, "below_conduction_band_eV": 2.0}, {"charges": "+1/0", "above_valence_band_eV": 2.81, "below_conduction_band_eV": 0.51}], "formation_energy_with_fermi_level_at_valence_band_top_eV": {"+2": -1.22, "+1": 0.1, "0": 2.9}, "formation_energy_with_fermi_level_in_mid_gap_eV": 1.76, "growth_for_these_energies": {"favours_the_defect": "most", "chemical_potentials_from_elements_at_0_K_eV": {"Ce": -7.06, "Sr": -4.05}, "in_equilibrium_with": ["elemental Rh", "solid SrIn₂O₄ from the Materials Project", "solid CeO₂ from the Materials Project", "solid Sr₂CeO₄ from the Materials Project"]}, "unpaired_electrons": {"+2": 0, "+1": 1, "0": 2}, "capture_of_a_carrier": {"charge_before": 2, "captures": "electron", "zero_phonon_line_eV": 2.0, "relaxation_energy_eV": 0.64, "mean_phonon_energy_meV": 46, "huang_rhys_factor": 13.8, "classical_barrier_to_nonradiative_capture_eV": 0.72, "emission_peak_if_radiative_eV": 1.36, "emission_width_at_300_K_eV": 0.48}}, "structure": {"cell": {"a": 9.631, "c": 11.425}, "sites": [["Sr", "18e", 0.3694, 0, 0.25], ["In", "6a", 0, 0, 0.25], ["Rh", "6b", 0, 0, 0], ["O", "36f", 0.0206, 0.1748, 0.385]], "relaxed_in": "r²SCAN", "starting_structure": "a calculated one from the Materials Project"}, "ground_state": {"method": "r²SCAN", "program": "our DFT code", "energy_above_hull_meV_per_atom": 0, "magnetic_order": "none"}, "notes_on_the_results": {"notes": ["Aligned by the mean electrostatic potential, HSE06's valence-band top lies 0.97 eV below r²SCAN's, and its conduction-band bottom 0.19 eV above r²SCAN's, whose gap is 2.16 eV with the supercell's settings. Unless it is said below, a deep level stays put while those edges move, so its depth changes by that edge's shift.", "At a charge of +2, it has 8 O at 2.35 to 2.59 Å, where Sr had 8 O at 2.51 to 2.69 Å. At a charge of +1, with one unpaired electron and 93% of the atoms' spin on one Ce, it has 8 O at 2.41 to 2.64 Å, where Sr had 8 O at 2.51 to 2.69 Å. At a charge of 0, with two unpaired electrons and 88% of the atoms' spin on one Ce and one Rh, it has 8 O at 2.23 to 2.69 Å, where Sr had 8 O at 2.51 to 2.69 Å.", "At a charge of +2 the defect can capture an electron from the conduction-band bottom, which frees 2.00 eV. The atoms then move, by 1.7 amu^½ Å in mass-weighted distance, and give 0.64 eV to phonons, so the emission peaks at 1.36 eV. Of that relaxation, 0.24 eV is the correction for the cell's size, mostly for the ions' polarisation beyond it. The motion and its forces are only those within the cell. By the forces that set off that motion, the phonons' mean energy is 46 meV, and so the Huang–Rhys factor is 14. That makes the band 0.41 eV wide at half its height in the cold, and 0.48 eV at 300 K. The two states' parabolas cross 0.72 eV up, which is the classical barrier to capture without light. Any error in HSE06's gap passes into these energies. Stiff modes rule the phonons' mean energy, so the Huang–Rhys factor is a lower bound. This isn't the light of a transition within Ce's own d or f shells, which wasn't calculated. The electron is taken from its band's edge, though by this method it first traps itself in this crystal, by 0.55 eV, which would lower the zero-phonon line by as much. In our tests in GaN, this method's emission peaks were 0.15 to 0.9 eV too low.", "O₂ is taken as no richer than at 1000 K and 1 bar, and all else is at 0 K. With the Fermi level less than 0.61 eV above the valence-band top its energy is below zero, so it would form until it had pushed the Fermi level back."]}, "run_times": {"this_property": ["Our DFT code, r²SCAN single point (22 atoms, 32 k-points): 10 s on 4 vCPUs (AMD EPYC).", "Our DFT code, HSE06 single point (22 atoms, 32 k-points): 38 s on 16 vCPUs (AMD EPYC).", "Our DFT code, r²SCAN single point with band energies (22 atoms, 54 k-points, bands at 4 k-points): 15 s on 4 vCPUs (AMD EPYC).", "Our DFT code, r²SCAN DFPT Γ-point phonons, permittivity and Born charges with their ground state (22 atoms, 54 k-points, further k-points of its own for the field's response): 60 s on 16 vCPUs (AMD EPYC).", "pydefect, finite-size charge corrections, 9 runs: 2 to 3 s each on 4 vCPUs (AMD EPYC), summing to 22 s.", "Its runs, timed or not, include those on the perfect crystal, and any on an element, but not those behind its hull of competing phases."]}}